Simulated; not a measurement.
{"formula": "Tl3Ce3InS8", "space_group": "R-3m", "property": "electric field gradients and quadrupole couplings", "method": {"name": "r²SCAN+rVV10", "program": "dft", "known_error": "In our tests on 74 crystals, none a known magnet or with a U, 83 quadrupole couplings lay typically 10% from the measured ones, but small ones can be far off, and in four salts with nearly degenerate d orbitals Fe's Mössbauer splittings were mostly 1.6 to 3 times too large."}, "notes": ["The gradients are for atoms at rest. Vzz is the tensor's principal value of largest size. A coupling is the size of eQVzz/h, for the isotope's tabulated quadrupole moment Q (Stone, IAEA, INDC(NDS)-0833, 2021). A site's number counts its element's sites in the structure's order.", "Spin–orbit coupling is left out, which can move the gradients at and beside Tl, Ce and In. In our tests it moved some heavy elements' by next to nothing, and Bi's in Bi₂Se₃ by over half.", "We haven't compared a gradient at Tl with measurement, so the known error doesn't cover it.", "The gradients are those of the magnetic state, whose order, uneven filling of the orbitals or slight distortion can give a site a gradient or an asymmetry that the structure's symmetry forbids. Where it makes a site's atoms differ, the largest is given. An NQR line leaves out the hyperfine field of that order, which would split it.", "The remaining notes are on the crystal's structure and ground state.", "r²SCAN leaves the 4f electron of trivalent Ce at the Fermi level, which can make an insulator a metal. A partly filled 4f shell has several states in r²SCAN, and a calculation can end in one that is up to 0.1 eV per atom above the lowest.", "r²SCAN+rVV10 can give a metal moments that are too large, or that the real one lacks, and can choose the wrong order."], "caution": "Some of these results are doubtful; see the notes after them.", "structure": {"cell": {"a": 8.117, "c": 22.392}, "sites": [["Tl", "9d", 0.5, 0, 0.5], ["Ce", "9e", 0.5, 0, 0], ["In", "3a", 0, 0, 0], ["S", "6c", 0, 0, 0.265], ["S", "18h", 0.1599, 0.8401, 0.0658]], "relaxed_in": "r²SCAN+rVV10", "starting_structure": "a calculated one from the Alexandria database"}, "values": {"sites": {"Tl": {"Vzz_1e21_V_per_m2": -8.29, "asymmetry": 0.17}, "Ce": {"Vzz_1e21_V_per_m2": null}, "In": {"Vzz_1e21_V_per_m2": 0.14, "asymmetry": 0.0, "Vzz_axis": "along c", "isotope": "115In", "quadrupole_coupling_size_MHz": 2.68, "highest_NQR_line_MHz": 0.447}, "S1": {"Vzz_1e21_V_per_m2": 1.89, "asymmetry": 0.0, "isotope": "33S", "quadrupole_coupling_size_MHz": 3.17, "highest_NQR_line_MHz": 1.58}, "S2": {"Vzz_1e21_V_per_m2": 4.2, "asymmetry": 0.49, "isotope": "33S", "quadrupole_coupling_size_MHz": 7.04, "highest_NQR_line_MHz": 3.66}}}, "ground_state": {"method": "r²SCAN+rVV10", "program": "dft", "energy_above_hull_meV_per_atom": 72, "magnetic_order": "ferrimagnetic", "kind_of_order_is_decided_in_this_method": false}, "notes_on_the_results": {"notes": ["In 10²¹ V/m², Vzz comes out as +5.49 (asymmetry 0.62) at Ce. That isn't given as a value, since the f shell may be partly filled, and this calculation can't be relied on for which of its orbitals are filled.", "By Löwdin's projections, In's p orbital along the axis of Vzz holds 0.51 electrons, and the two across it 0.52 each on average. These counts move charge from anions to cations, so they compare only between sites with like neighbours, and to about 0.03 electron. In our tests an imbalance of under 0.2 electron followed the gradient poorly.", "At Tl, S1 and S2, a coarser mesh of k-points may change the gradient by up to a quarter, or by 0.04 × 10²¹ V/m² where it is small.", "The remaining notes are on the crystal's structure and ground state.", "The magnetic order is undecided, since the lowest states are too close to rank with confidence.", "The magnetic order is in doubt, since the runs that ranked the orders may have filled the orbitals differently.", "The ground state's Fermi level lies less than 0.1 eV above a gap of about 0.7 eV, with 2 electrons between them for every 15 atoms, and less than 0.1 eV below a gap of about 0.6 eV, with 1 hole between them for every 15 atoms."]}, "run_times": {"this_property": ["r²SCAN+rVV10 single point with electric field gradients (15 atoms, 448 k-points, spin-polarised): 22 min on 32 vCPUs (Intel Xeon).", "r²SCAN+rVV10 single point with electric field gradients (15 atoms, 6×6×6 k-mesh, spin-polarised): 8.0 min on 16 vCPUs (Intel Xeon).", "r²SCAN+rVV10 single point (15 atoms, 6×6×6 k-mesh, spin-polarised): 12 min on 16 vCPUs (Intel Xeon).", "Together these used 17 vCPU-hours."]}}